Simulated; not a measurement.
{"formula": "Np2N", "space_group": "P-3m1", "property": "electric field gradients and quadrupole couplings", "method": {"name": "r²SCAN", "program": "dft", "known_error": "In our tests on 74 crystals, none a known magnet or with a U, 83 quadrupole couplings lay typically 10% from the measured ones, but small ones can be far off, and in four salts with nearly degenerate d orbitals Fe's Mössbauer splittings were mostly 1.6 to 3 times too large."}, "notes": ["The gradients are for atoms at rest. Vzz is the tensor's principal value of largest size. A coupling is the size of eQVzz/h, for the isotope's tabulated quadrupole moment Q (Stone, IAEA, INDC(NDS)-0833, 2021).", "Spin–orbit coupling is left out, which can move the gradients at and beside Np. In our tests it moved some heavy elements' by next to nothing, and Bi's in Bi₂Se₃ by over half.", "The gradients are those of the magnetic state, whose order, uneven filling of the orbitals or slight distortion can give a site a gradient or an asymmetry that the structure's symmetry forbids. Where it makes a site's atoms differ, the largest is given. An NQR line leaves out the hyperfine field of that order, which would split it.", "The remaining notes are on the crystal's structure and ground state.", "A partly filled 5f shell has several states in r²SCAN, and a calculation can end in one that is up to 0.1 eV per atom above the lowest, with another gap and another ranking of the magnetic orders. In our tests, r²SCAN's volumes for metals with moments on uranium, plutonium or americium ran from 6% too small to 15% too large.", "The ground state's moments on neptunium are the spins alone, without the orbital moments that spin–orbit coupling brings. The real moments on neptunium, and their order, may be quite different, and in many such metals they vanish.", "DFT can miss strong correlation in the 5f bands of neptunium, so the real states at the Fermi level may be quite different."], "caution": "The crystal's structure or ground state is in some doubt; see the notes after the results.", "structure": {"cell": {"a": 3.378, "c": 4.383}, "sites": [["Np", "2d", "1/3", "2/3", 0.3344], ["N", "1a", 0, 0, 0]], "relaxed_in": "r²SCAN", "starting_structure": "a guess, made by putting other elements into another crystal's structure, and relaxing or resizing it with learned potentials"}, "values": {"sites": {"Np": {"Vzz_1e21_V_per_m2": null}, "N": {"Vzz_1e21_V_per_m2": -0.8, "asymmetry": 0.0, "Vzz_axis": "along c", "isotope": "14N", "quadrupole_coupling_size_MHz": 0.395, "highest_NQR_line_MHz": 0.296}}}, "ground_state": {"method": "r²SCAN", "program": "dft", "energy_above_hull_meV_per_atom": 9, "magnetic_order": "antiferromagnetic"}, "notes_on_the_results": {"notes": ["In 10²¹ V/m², Vzz comes out as −14.6 (asymmetry 0.00) at Np. That isn't given as a value, since the f shell may be partly filled, and this calculation can't be relied on for which of its orbitals are filled.", "By Löwdin's projections, N's p orbital along the axis of Vzz holds 1.31 electrons, and the two across it 1.29 each on average. These counts move charge from anions to cations, so they compare only between sites with like neighbours, and to about 0.03 electron. In our tests an imbalance of under 0.2 electron followed the gradient poorly.", "The remaining notes are on the crystal's structure and ground state.", "Only some starts reach its moments, and DFT often gives such a metal moments that the real one lacks, so this one's may not be real.", "The moments vanish in a run with spin–orbit coupling, so the magnetic order that is given may exist only without it."]}, "run_times": {"this_property": ["r²SCAN single point with electric field gradients, 2 runs (6 atoms, spin-polarised): 62 s (2,888 k-points) and 79 s (4,608 k-points) on 16 vCPUs (Intel Xeon).", "r²SCAN single point (6 atoms, 3,087 k-points, spin-polarised): 54 s on 16 vCPUs (Intel Xeon).", "Together these used 52 vCPU-minutes."]}}